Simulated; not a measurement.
{"formula": "Ca3Sn", "space_group": "P6_3/m", "property": "electric field gradients and quadrupole couplings", "method": {"name": "r²SCAN", "program": "dft", "known_error": "In our tests on 74 crystals, 83 quadrupole couplings of various elements lay typically 10% from the measured ones, and within 25% four times in five, though small ones can be far off."}, "notes": ["The gradients are for atoms at rest. Vzz is the tensor's principal value of largest size. A coupling is the size of eQVzz/h, for the isotope's tabulated quadrupole moment Q (Stone, IAEA, INDC(NDS)-0833, 2021).", "Spin–orbit coupling is left out, which can move the gradients at and beside Sn. In our tests it moved some heavy elements' by next to nothing, and Bi's in Bi₂Se₃ by over half."], "caution": "Some of these results are doubtful; see the notes after them.", "values": {"sites": {"Ca": {"Vzz_1e21_V_per_m2": -0.84, "asymmetry": 0.01, "Vzz_axis": "at right angles to c", "isotope": "43Ca", "quadrupole_coupling_size_MHz": 0.827, "highest_NQR_line_MHz": 0.177}, "Sn": {"Vzz_1e21_V_per_m2": -1.95, "asymmetry": 0.0}}}, "structure": {"cell": {"a": 7.258, "c": 5.551}, "sites": [["Ca", "6h", 0.3472, 0.1317, 0.25], ["Sn", "2c", "1/3", "2/3", 0.25]], "relaxed_in": "r²SCAN", "starting_structure": "a guess, made by putting other elements into another crystal's structure, and relaxing or resizing it with learned potentials"}, "ground_state": {"method": "r²SCAN", "program": "dft", "energy_above_hull_meV_per_atom": 48, "magnetic_order": "none"}, "notes_on_the_results": {"notes": ["Among the atoms of Ca, Vzz lies along 3 different directions.", "At Sn, a coarser mesh of k-points may change the gradient by up to a quarter, or by 0.04 × 10²¹ V/m² where it is small."]}, "run_times": {"this_property": ["r²SCAN single point with electric field gradients, 2 runs (8 atoms): 9 s (900 k-points) and 16 s (2,160 k-points) on 16 vCPUs (AMD EPYC)."]}}